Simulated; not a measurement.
{"formula": "Cu3AsSe4", "space_group": "P-43m", "property": "orbital make-up of the electronic states", "method": {"name": "r²SCAN, with Löwdin's projections of the states", "program": "our DFT code", "known_error": "In our tests on 61 crystals, our DFT code and VASP agreed within 0.05 eV on a centre and 1 point on a share nine times in ten, but another choice of orbitals often changes a share by 10 to 60% of itself, and typically moves a centre by 0.1 eV, or by 0.3 for an early metal's d and 0.7 for a metal's p."}, "notes": ["Our DFT code projects the states on free atoms' orbitals, made orthogonal by Löwdin's method, and our own script averages over energy, so counts and shares are approximate.", "A shell's centre is the mean energy of the middle 80% of its filled states, over all its element's atoms, and its marks are the means around their 10% and 90% points. Its count includes its share of the bonds, so a formally empty shell has one too.", "Energies are from the Fermi level, and states are counted down to −12 eV, or −17 for As 4s, As 4p and Se 4p. A shell may have gaps between its marks, so its centre is a mean and needn't be a level. Weight in a distant band can pull a mark far out, and the centre too.", "Densities of states are of both spins, and are converged to about 5%, except beside narrow peaks and in dips. Those at the Fermi level are averaged over about 0.1 eV, so beside a steep edge they take in its tail.", "The rest of the states lies in shells that aren't named, such as most elements' outer s, or in no orbital, as between the atoms. Most metals' empty p shells aren't projected on, so their neighbours' counts and shares take in part of that weight.", "These states are calculated without spin–orbit coupling, which would split Se 4p."], "values": {"filled_shells": {"Cu 3d": {"electrons_per_atom": 9.7, "centre_eV": -2.39, "lower_mark_eV": -4.0, "upper_mark_eV": -1.1}, "As 4s": {"electrons_per_atom": 1.7, "centre_eV": -11.9, "lower_mark_eV": -15.3, "upper_mark_eV": -5.4}, "As 4p": {"electrons_per_atom": 2.8, "centre_eV": null, "lower_mark_eV": null, "upper_mark_eV": -1.8}, "Se 4p": {"electrons_per_atom": 4.6, "centre_eV": -3.74, "lower_mark_eV": -5.8, "upper_mark_eV": -0.7}}, "states_at_the_fermi_level_per_eV_per_atom": 0.32, "mean_states_per_eV_per_atom_in_ranges_from_the_fermi_level": {"−1.5 to 0 eV": 0.73, "−0.3 to 0 eV": 0.53, "0 to 0.3 eV": 0.29, "0 to 1.5 eV": 0.18}, "shares_at_the_fermi_level_percent": {"Se 4p": 55, "Cu 3d": 32, "As 4s": 4, "As 4p": 4, "the rest": 5}, "states_at_the_fermi_level_per_eV_per_atom_of_its_element": {"Cu 3d": 0.27, "As 4s": 0.11, "As 4p": 0.093, "Se 4p": 0.35}}, "structure": {"cell": {"a": 5.557}, "sites": [["Cu", "3c", 0, 0.5, 0.5], ["As", "1a", 0, 0, 0], ["Se", "4e", 0.258, 0.258, 0.258]], "relaxed_in": "r²SCAN", "starting_structure": "a calculated one from the Open Quantum Materials Database"}, "ground_state": {"method": "r²SCAN", "program": "our DFT code", "energy_above_hull_meV_per_atom": 9, "magnetic_order": "none"}, "notes_on_the_results": {"notes": ["Part of As 4p lies far down, among the s bands, which pull its lower mark down to −12.0 eV, and can pull its centre too, which comes out at −5.32 eV, so neither is given as a value.", "Within 1.5 eV of the Fermi level the density of states, per eV and atom and averaged over about 0.1 eV, is highest (0.98) at the lower end of that range. Unaveraged, it is under 0.002, as in a gap or a very light band, from about +0.84 to +1.24 eV.", "The remaining notes are on the crystal's structure and ground state.", "The crystal lies 9 meV per atom above another structure of this formula, one from the Materials Project in space group I-42m."]}, "run_times": {"this_property": ["Our DFT code, r²SCAN single point with density of states (8 atoms, 7×7×7 k-mesh, 12×12×12 k-mesh for the density of states): 47 s on 4 vCPUs (AMD EPYC)."]}}